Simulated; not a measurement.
{"formula": "Fe3InSnS2", "space_group": "R-3m", "property": "orbital make-up of the electronic states", "method": {"name": "r²SCAN, with Löwdin's projections of the states", "program": "our DFT code", "known_error": "In our tests on 61 crystals, our DFT code and VASP agreed within 0.05 eV on a centre and 1 point on a share nine times in ten, but another choice of orbitals often changes a share by 10 to 60% of itself, and typically moves a centre by 0.1 eV, or by 0.3 for an early metal's d and 0.7 for a metal's p."}, "notes": ["Our DFT code projects the states on free atoms' orbitals, made orthogonal by Löwdin's method, and our own script averages over energy, so counts and shares are approximate.", "A shell's centre is the mean energy of the middle 80% of its filled states, over all its element's atoms, and its marks are the means around their 10% and 90% points. Its count includes its share of the bonds, so a formally empty shell has one too.", "Energies are from the Fermi level, and states are counted down to −12 eV, or −17 for In 5s, In 5p, Sn 5s, Sn 5p and S 3p. A shell may have gaps between its marks, so its centre is a mean and needn't be a level. Weight in a distant band can pull a mark far out, and the centre too.", "Densities of states are of both spins, and are converged to about 5%, except beside narrow peaks and in dips. Those at the Fermi level are averaged over about 0.1 eV, so beside a steep edge they take in its tail.", "The rest of the states lies in shells that aren't named, such as most elements' outer s, or in no orbital, as between the atoms. Most metals' empty p shells aren't projected on, so their neighbours' counts and shares take in part of that weight.", "These states are calculated without spin–orbit coupling, which would split In 5p and Sn 5p.", "The remaining notes are on the crystal's structure and ground state.", "r²SCAN can give a metal moments that are too large, or that the real one lacks, and can choose the wrong order.", "r²SCAN puts the magnetic metals Cr, Fe and Co too low in energy beside many of their compounds, so this crystal's energy above the hull may be too high."], "structure": {"cell": {"a": 5.436, "c": 13.907}, "sites": [["Fe", "9d", 0.5, 0, 0.5], ["In", "3a", 0, 0, 0], ["Sn", "3b", 0, 0, 0.5], ["S", "6c", 0, 0, 0.282]], "relaxed_in": "r²SCAN", "starting_structure": "a calculated one, made by putting other elements into a structure from the Materials Project or the Crystallography Open Database and relaxing it with the learned potential PET-OMat"}, "values": {"filled_shells": {"Fe 3d": {"electrons_per_atom": 6.7, "centre_eV": -2.81, "lower_mark_eV": -5.0, "upper_mark_eV": -0.7}, "In 5s": {"electrons_per_atom": 1.4, "centre_eV": -5.44, "lower_mark_eV": -7.7, "upper_mark_eV": -1.6}, "In 5p": {"electrons_per_atom": 2.0, "centre_eV": null, "lower_mark_eV": null, "upper_mark_eV": -1.0}, "Sn 5s": {"electrons_per_atom": 1.6, "centre_eV": -7.67, "lower_mark_eV": -9.1, "upper_mark_eV": -2.7}, "Sn 5p": {"electrons_per_atom": 2.6, "centre_eV": -3.66, "lower_mark_eV": -7.7, "upper_mark_eV": -1.0}, "S 3p": {"electrons_per_atom": 4.6, "centre_eV": -4.54, "lower_mark_eV": -7.0, "upper_mark_eV": -1.7}}, "states_at_the_fermi_level_per_eV_per_atom": 0.34, "mean_states_per_eV_per_atom_in_ranges_from_the_fermi_level": {"−1.5 to 0 eV": 0.62, "−0.3 to 0 eV": 0.58, "0 to 0.3 eV": 0.29, "0 to 1.5 eV": 0.67}, "shares_at_the_fermi_level_percent": {"Fe 3d": 60, "S 3p": 14, "Sn 5p": 7, "In 5s": 7, "In 5p": 5, "Sn 5s": 2, "the rest": 5}, "states_at_the_fermi_level_per_eV_per_atom_of_its_element": {"Fe 3d": 0.47, "In 5s": 0.17, "In 5p": 0.11, "Sn 5s": 0.049, "Sn 5p": 0.17, "S 3p": 0.16}}, "ground_state": {"method": "r²SCAN", "program": "our DFT code", "energy_above_hull_meV_per_atom": 126, "magnetic_order": "ferromagnetic"}, "notes_on_the_results": {"notes": ["Part of In 5p lies far down, among the s bands, which pull its lower mark down to −10.6 eV, and can pull its centre too, which comes out at −3.71 eV, so neither is given as a value.", "Within 1.5 eV of the Fermi level the density of states, per eV and atom and averaged over about 0.1 eV, is highest (1.23) at +1.15 eV. It stays above half of that from +0.43 to +1.28 eV. Within 1.5 eV of the Fermi level it is lowest (0.28) at +0.15 eV."]}, "run_times": {"this_property": ["Our DFT code, r²SCAN single point with density of states, 2 runs (7 atoms, 15×15×15 k-mesh for the density of states, spin-polarised): 35 s (8×8×8 k-mesh) and 75 s (12×12×12 k-mesh) on 16 vCPUs (AMD EPYC)."]}}